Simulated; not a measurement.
{"formula": "BiSb", "space_group": "R-3m", "property": "electric field gradients and quadrupole couplings", "method": {"name": "r²SCAN+rVV10", "program": "dft", "known_error": "In our tests on 74 crystals, 83 quadrupole couplings of various elements lay typically 10% from the measured ones, and within 25% four times in five, though small ones can be far off."}, "notes": ["The gradients are for atoms at rest. Vzz is the tensor's principal value of largest size. A coupling is the size of eQVzz/h, for the isotope's tabulated quadrupole moment Q (Stone, IAEA, INDC(NDS)-0833, 2021, and for Bi arXiv:2503.19488). The gradients are calculated with harder PAW data than usual, which can change the gradients at elements other than Bi by about a tenth.", "Spin–orbit coupling is left out, which can move the gradients at and beside Bi and Sb. In our tests it moved some heavy elements' by next to nothing, and Bi's in Bi₂Se₃ by over half."], "caution": "Some of these results are doubtful; see the notes after them.", "structure": {"cell": {"a": 4.42, "c": 23.574}, "sites": [["Bi", "6c", 0, 0, 0.1128], ["Sb", "6c", 0, 0, 0.3798]], "relaxed_in": "r²SCAN+rVV10", "starting_structure": "a calculated one from the Open Quantum Materials Database"}, "values": {"sites": {"Bi": {"Vzz_1e21_V_per_m2": -10.3, "asymmetry": 0.0, "Vzz_axis": "along c", "isotope": "209Bi", "quadrupole_coupling_size_MHz": 105, "highest_NQR_line_MHz": 17.5}, "Sb": {"Vzz_1e21_V_per_m2": -4.57, "asymmetry": 0.0, "isotope": "121Sb", "quadrupole_coupling_size_MHz": 60.0, "highest_NQR_line_MHz": 18.0}}}, "ground_state": {"method": "r²SCAN+rVV10", "program": "dft", "energy_above_hull_meV_per_atom": 19, "magnetic_order": "none"}, "notes_on_the_results": {"notes": ["By Löwdin's projections, Bi's p orbital along the axis of Vzz holds 1.08 electrons, and the two across it 1.01 each on average. These counts move charge from anions to cations, so they compare only between sites with like neighbours, and to about 0.03 electron. In our tests an imbalance of under 0.2 electron followed the gradient poorly.", "At Sb, a coarser mesh of k-points may change the gradient by up to a quarter, or by 0.04 × 10²¹ V/m² where it is small.", "The remaining notes are on the crystal's structure and ground state.", "The crystal lies 19 meV per atom above another structure of this formula, one from the Materials Project in space group R3m."]}, "run_times": {"this_property": ["r²SCAN+rVV10 single point with electric field gradients, 2 runs (4 atoms, 800 eV cutoff): 19 s (3,200 k-points) and 57 s (8,788 k-points) on 16 vCPUs (Intel Xeon).", "r²SCAN+rVV10 single point (4 atoms, 1,728 k-points): 30 s on 4 vCPUs (Intel Xeon).", "Together these used 22 vCPU-minutes."]}}